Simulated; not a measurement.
{"formula": "Rb2Zn3O4", "space_group": "C2/c", "property": "lattice thermal conductivity", "of": {"temperature_K": 600}, "method": {"name": "the phonons' Boltzmann equation with three-phonon, four-phonon and isotope scattering, and wave-like tunnelling between branches, on forces from r²SCAN", "program": "The DFT code, phono3py 4.13 and FourPhonon 1.3, with our own scripts for the force constants", "known_error": "In our tests near 300 K, some in PBEsol, crystals that were too anharmonic for this method or had imaginary modes came out at 0.3 to 4 times the measured value."}, "notes": ["The crystal is taken as perfectly ordered, and any mixing of its elements on one kind of site, as in a solid solution, would usually lower the conductivity, and greatly if their masses differ widely.", "An element's sites are numbered in the order in which the structure lists them.", "Wavevectors q are in the reciprocal axes of the conventional cell.", "The remaining notes are on the crystal's structure and ground state.", "The gap of an oxide of Zn, Cd, In or tetravalent Sn in r²SCAN is often half the real one."], "caution": "Some of these results are doubtful; see the notes after them.", "values": {"conductivity_W_per_m_K": null}, "structure": {"cell": {"a": 15.214, "b": 6.491, "c": 5.735, "beta": 101.25}, "sites": [["Rb", "8f", 0.1156, 0.1334, 0.5005], ["Zn", "4e", 0, 0.5162, 0.25], ["Zn", "8f", 0.1948, 0.3855, 0.0888], ["O", "8f", 0.0644, 0.3427, 0.0406], ["O", "8f", 0.2409, 0.3799, 0.7894]], "relaxed_in": "r²SCAN", "starting_structure": "a calculated one from the Materials Project"}, "ground_state": {"method": "r²SCAN", "program": "dft", "energy_above_hull_meV_per_atom": 0, "magnetic_order": "none"}, "notes_on_the_results": {"notes": ["The conductivity isn't settled, since in displacements as large as thermal motion's at 600 K the cubic forces are 33.2% of the harmonic ones, and we trust force constants of the lattice at rest only up to 30%. Its phonons' widths are on average 6.2% of their frequencies. The fitted force constants give no imaginary phonon.", "The solution itself came to 1.40 W/(m K), as a mean over directions. That and the figures below may be far off, and count as no values. In our tests, crystals that were too anharmonic mostly came out at 0.4 to 0.9 times their measured conductivities, but CuI at 4 times. The force constants were fitted to the forces in 78 randomly displaced supercells, with Born charges found by perturbation theory with r²SCAN.", "By direction, the solution came to 1.21 W/(m K) along a, 1.26 along b and 1.69 along c, and its principal values are 1.21, 1.26 and 1.73. The lowest lies 4° from a.", "The heat capacity is 2.57 MJ/(m³ K). In displacements as large as classical thermal motion's, the cubic forces are 33% of the harmonic ones. The strongest bonds set that figure, which says little of a loosely held atom. Over all the modes, most of which carry little heat, the phonons' widths are on average 6.2% of their frequencies. Four-phonon collisions make 14% of the scattering of those that carry the heat.", "Half of the heat is carried by phonons below 44 cm⁻¹, and nine tenths below 185, in a spectrum that reaches 614. Half is carried by free paths of over 11 nm, in modes that hold 0.57% of the heat capacity. Half is carried by phonons that are faster than 2.1 km/s, and half by those that live longer than 5.1 ps. These medians follow whichever modes still carry the heat, so more scattering can raise them.", "By frequency, in steps of 50 cm⁻¹ from zero, the shares of the heat are 62, 16, 8, 6, 3 and 1%, with 4% above 300. By branch, counted from the lowest at each wavevector, the first 6 carry 26, 22, 21, 1, 2 and 2%, and the other 48 together 27%.", "These are the 8 modes with the largest shares of the heat on this mesh of 378 wavevectors, each with its number of equivalent wavevectors, its frequency, speed and lifetime, and their joint share: branch 3 at q = (0, 0, 1/9), ×2, 31 cm⁻¹, 4.5 km/s, 17 ps, 4.6%; branch 3 at q = (1/3, 0, 0), ×2, 32 cm⁻¹, 4.2 km/s, 9.8 ps, 2.6%; branch 3 at q = (0, 1/7, 1/9), ×4, 46 cm⁻¹, 4.4 km/s, 5.2 ps, 2.5%; branch 1 at q = (0, 1/7, 1/9), ×4, 21 cm⁻¹, 2.0 km/s, 25 ps, 2.4%; branch 1 at q = (0, 0, 1/9), ×2, 15 cm⁻¹, 2.2 km/s, 39 ps, 2.3%; branch 1 at q = (0, 1/7, 0), ×2, 17 cm⁻¹, 2.2 km/s, 29 ps, 2.2%; branch 1 at q = (1/3, 1/7, 0), ×4, 24 cm⁻¹, 2.3 km/s, 17 ps, 2.2%; branch 3 at q = (1/3, 1/7, 0), ×4, 46 cm⁻¹, 4.0 km/s, 5.1 ps, 2.1%. The modes nearest Γ also stand for the longer waves that the mesh misses, so their shares, and those of the lowest frequencies, depend on the mesh.", "It would be 12% higher without four-phonon scattering, the same with one isotope of each element, and the same by relaxation times, which treat every collision as resisting the flow. Tunnelling between modes gives 28% of it, or 0.40 W/(m K), which is left out of the shares of the heat above. Our own correction for the longest sound waves, which phono3py's mesh samples poorly, gives 12% of the conductivity. In grains of 100 nm, whose walls scatter every phonon, it is 1.22 W/(m K), or 87% as much. That includes 0.40 W/(m K) of tunnelling, which was calculated again with the walls' scattering added to the modes' widths. Of the heat in those grains, tunnelling aside, half is carried below 47 cm⁻¹ and nine tenths below 200, and the lowest three branches carry 62%. With tunnelling, the conductivity within such a grain is 1.06 W/(m K) along a, 1.10 along b and 1.48 along c. Tunnelling isn't calculated again for the mean values without four-phonon scattering and with one isotope of each element, but is held at 0.40 W/(m K).", "By the fitted force constants, the lowest optical mode at Γ is 63 cm⁻¹, moving the atoms mostly along c, with 94% of its kinetic energy on Rb; and the lowest mode of the waves that double the cell, at the zone-boundary point q = (1, 0, 0), is 43 cm⁻¹, moving the atoms mostly along c, with 63% of its kinetic energy on Rb and 30% on Zn (29% on Zn2). A mode can be low because its atoms are heavy, so these shares needn't show which atom is held most loosely.", "At 600 K its phonons are strongly damped. Heat then also shifts their frequencies, which is left out, and can change the value by a third or more.", "A separate calculation of its harmonic spectrum, by frozen waves, found no imaginary mode at its own wavevectors."]}, "run_times": {"this_property": ["Drawing of randomly displaced supercells: 2 s on 4 vCPUs (AMD EPYC).", "r²SCAN single point, 62 runs: from 8 s (90 atoms, 2 k-points) to 26 s (90 atoms, 4 k-points) on 16 vCPUs, summing to 13 min.", "r²SCAN single point, 20 runs: from 13 s (54 atoms, 3 k-points) to 38 s (72 atoms, 3 k-points) on 4 vCPUs (AMD EPYC), summing to 8.6 min.", "r²SCAN DFPT permittivity and Born charges with their ground state (18 atoms, 60 k-points, further k-points of its own for the field's response): 32 s on 16 vCPUs (AMD EPYC).", "phono3py and FourPhonon, phonon Boltzmann transport with three-phonon scattering and randomly sampled four-phonon processes, after a fit of force constants to given forces (18 atoms, 378 three-phonon q-points): 5.8 min on 16 vCPUs (AMD EPYC).", "Together these used 5.6 vCPU-hours."]}}